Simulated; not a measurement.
{"formula": "Rb2SnI6", "space_group": "Fm-3m", "property": "infrared spectrum", "method": {"name": "r²SCAN+rVV10, from the harmonic vibrations at Γ and the Born charges, with the response to a field in r²SCAN", "program": "dft", "known_error": "In our tests of r²SCAN on 200 measured infrared and Raman lines of 41 crystals, half of the frequencies were within 1.6% and nine in ten within 7%, soft ones worst, but no intensity was compared with a measurement."}, "notes": ["By symmetry, the optical modes are A1g + Eg + 2T2g, seen in Raman spectra alone; 3T1u, seen in infrared spectra alone; and T1g + T2u, seen in neither.", "Only a few kinds of bond are examined in naming a mode's motion, so it may also stretch others.", "The lines are at their harmonic, transverse frequencies, and a negative one is imaginary. Stability away from Γ wasn't calculated. Intensities are areas, averaged over directions and for a mole of the formula as it's written. A relative one has the largest as 100, and is null where symmetry forbids the line. Only the main shares of the kinetic energy are given.", "The remaining notes are on the crystal's structure and ground state.", "A real form can lie above another if it is made at high pressure or temperature. DFT can also misrank two forms, as r²SCAN puts rutile above anatase, and hcp Co above bcc.", "The ground state's two gaps alone don't show whether spin–orbit coupling has inverted the bands."], "caution": "Some of these results are doubtful; see the notes after them.", "structure": {"cell": {"a": 11.505}, "sites": [["Rb", "8c", 0.25, 0.25, 0.25], ["Sn", "4a", 0, 0, 0], ["I", "24e", 0.2489, 0, 0]], "relaxed_in": "r²SCAN+rVV10", "starting_structure": "a measured one from the Crystallography Open Database"}, "values": {"infrared_active_lines": 3, "strongest_line_cm-1": null}, "ground_state": {"method": "r²SCAN+rVV10", "program": "dft", "energy_above_hull_meV_per_atom": 11, "magnetic_order": "none"}, "notes_on_the_results": {"notes": ["In r²SCAN+rVV10 the least direct gap is only 0.18 eV, under our limit of 0.3 eV, below which the response to a field may not be converged. So the spectrum's numbers are only as calculated, and the instability is unsure too. None but the number of lines counts as a value.", "The Born charges, as means over directions and each element's atoms, are 1.32 for Rb, 3.76 for Sn and −1.07 for I. A line's dipole needn't follow from the mean Born charges, since their principal values run from −1.97 to −0.61 for I. A flat surface's strongest phonon polariton, at which the permittivity is −1, lies at 179 cm⁻¹.", "An imaginary frequency means that in r²SCAN+rVV10 the crystal would distort along that vibration. Moving the atoms along the vibration at 26i cm⁻¹ would lower the space group to I4/m, R-3 or C2/m, or further, depending on how its components are combined.", "The highest longitudinal wave lies at 181 cm⁻¹.", "Spin–orbit coupling may invert the bands, and these values, which leave it out, could then be far off.", "The remaining notes are on the crystal's structure and ground state.", "The crystal lies 11 meV per atom above another structure of this formula, one from Alexandria in space group P2_1/c.", "In r²SCAN+rVV10, a gap as narrow as this crystal's is often half the real one, or less."]}, "run_times": {"this_property": ["r²SCAN+rVV10 finite-difference Γ-point phonons with their ground state, 2 runs (9 atoms): 42 s (5×5×5 k-mesh) and 87 s (432 k-points) on 16 vCPUs (AMD EPYC).", "r²SCAN DFPT permittivity and Born charges with their ground state (9 atoms, 5×5×5 k-mesh, further k-points of its own for the field's response): 34 s on 16 vCPUs (AMD EPYC).", "Together these used 43 vCPU-minutes."]}}